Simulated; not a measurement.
{"material": "amorphous SiO₂/largely crystalline HfO₂ with an oxide layer of Gd, at 3.6×10¹⁴ cations/cm²", "family": "thinner and thicker dipole layers between amorphous silica and largely crystalline hafnia", "design": {"dopant": "Gd", "codopant": null, "share": 50, "cations": 4}, "added_cations_1e14_per_cm2": {"Gd": 3.63}, "method": "Learned potentials made this structure. NEP89 quenched the two films, and PET-MAD relaxed them, and then, with every mass set to 25 u, melted the middle of the stack at 5000 K, held it at 3200 K for 4.5 ps, cooled it to 1400 K in 9 ps and then to 100 K, and relaxed it. r²SCAN in VASP at 420 eV (PAW, Γ point, dipole correction) then relaxed it for up to 12 steps, towards 0.12 eV/Å. Atoms tagged 0 stayed where the potentials put them, and those tagged 2 moved as one body. A threshold shift is the vacuum step of a blank, which is the same stack with a layer of HfO₂, less this stack's. The learned potential is poor for open 4f shells, so it melted Y in place of Gd, and only the DFT relaxation tells the two apart. There Gd is trivalent, with its 4f electrons held in the core, so their levels are left out of the gap. Our DFT code has no PAW file of Eu, Gd or Yb with 4f in the core, so VASP calculated these cells. The undoped ones are our DFT code's. The blank's layer has as many cations as this one. What HSE06 adds to the blank is taken from a blank with eight. No cell was tested for whether bonds still join the silica to the hafnia.", "check_against_measurements": "At this dose the method failed its check. With La, Al and Y, mean shifts from the blank were 0.165 V off, where predicting no shift gives 0.166, though the three came out in the measured order. From the stack with no layer, which wasn't the check's zero, they were 0.05 V off. The measured values were interpolated or scaled from other doses, and the other elements and quantities are unchecked at this one. Measured with Gd alone, in other stacks: about −0.35 V from a cap of unknown dose, though +0.11 V without the gate's silicon overlayer (Caraveo-Frescas et al., Applied Physics Letters, 2012).", "limits": "There is no silicon channel, gate metal or fixed charge, and the layer was put at the interface by hand. The potentials have no explicit long-range electrostatics. PET-MAD's energies favour large dipoles more than r²SCAN's do, so it probably exaggerates differences between layers. The slab's free faces can set its gap. The melt's height is fixed by an assumed volume for each oxide, which the added thickness mostly repeats.", "note": "This is one small glass. Its step scatters from glass to glass by 0.6 to 1.2 V, depending on the layer, so only the mean of many is a prediction. A state's shares are of its weight inside VASP's PAW spheres, and another division would give other shares.", "zero_of_the_shifts": "The blank only adds HfO₂ to HfO₂, which should shift nothing, yet its vacuum step lies 0.21 ± 0.05 V from that of the stack with no layer, for an unknown cause. So the zero of these shifts is unsure by about that much, and those from the blank were mostly more negative than the measured ones.", "threshold_shift_of_all_cells_V": {"mean": -0.266, "standard_error": 0.08, "cells": 127, "mean_from_the_stack_with_no_layer": -0.051}, "r2SCAN": {"vacuum_step_hafnia_less_silica_eV": -1.483, "slab_gap_eV": 3.865, "highest_filled_state_shares": {"O": 0.99, "Si": 0.01, "Hf": 0.0, "Gd": 0.0}, "lowest_empty_state_shares": {"O": 0.14, "Si": 0.0, "Hf": 0.86, "Gd": 0.0}, "threshold_shift_V": 0.722, "largest_force_left_eV_per_angstrom": 0.067, "dopants": {"Gd": {"effective_coordination_number": 5.03, "oxygen_bond_angstrom": 2.274, "share_of_its_oxygens_on_Si": 0.62, "share_of_its_oxygens_on_Hf": 0.38}}, "Si_O_Si_bridges": 43, "oxygens_on_one_Si": 9, "O_O_bonds": 0}, "structure_from_the_learned_potentials": {"cell_angstrom": [10.5, 10.5, 28.0], "elements": "O Si O O O Si Si Si Si O O Si O O Si O O Si O O O Si O O O O O Si Si Si O O O O O Si O Si O Si O O O Si Si O O O Si Si O O Si O Si O O O O O O Si O O Si O O O O O O Si Hf O O Hf O Hf O Hf O O Hf O Hf O O O O O Hf Hf Hf O O Hf O O O Hf O Hf O Hf O O O O Hf Hf Hf Hf O Hf O O O Hf O O O O O Hf O Hf O O O O Hf O O O O Hf O O O O O Hf O O Gd O O O Gd O Gd O O Gd", "tags": "0001011010000111101011011110001101000101110000011001111010000110010101112222112111222211111122212211222211112211122221122121221111122111212222111111111111", "positions_angstrom": [[9.705, 2.914, 5.293], [5.353, 4.503, 6.704], [2.316, 9.972, 5.818], [8.428, 4.63, 11.59], [0.91, 6.389, 7.634], [6.26, 6.437, 13.898], [3.393, 0.003, 11.287], [0.956, 6.766, 6.034], [2.096, 7.895, 11.37], [6.154, 0.969, 7.9], [7.594, 1.298, 5.731], [10.492, 2.656, 8.444], [0.578, 3.699, 7.348], [5.964, 9.191, 8.952], [6.939, 4.052, 11.985], [1.722, 7.533, 9.86], [2.193, 10.344, 10.235], [9.18, 1.547, 6.07], [0.49, 4.803, 11.743], [6.654, 5.392, 6.325], [2.43, 6.466, 12.133], [10.324, 9.796, 11.858], [1.204, 1.643, 8.821], [0.555, 0.364, 12.787], [7.718, 8.181, 10.586], [7.137, 2.517, 12.266], [6.308, 9.696, 12.543], [7.882, 5.614, 7.33], [3.874, 9.891, 6.354], [2.011, 6.292, 8.819], [6.671, 5.935, 15.391], [6.052, 6.527, 9.609], [5.508, 2.968, 6.187], [6.008, 4.104, 10.662], [10.183, 0.298, 5.72], [0.75, 9.684, 6.283], [4.953, 0.424, 5.652], [6.871, 7.887, 9.187], [9.308, 1.839, 7.668], [2.067, 4.943, 11.43], [10.207, 10.268, 10.288], [2.987, 3.864, 12.083], [0.666, 5.363, 5.211], [6.073, 1.426, 6.334], [3.725, 6.947, 6.517], [9.153, 5.271, 6.486], [5.13, 4.514, 8.325], [2.188, 5.016, 9.779], [9.788, 3.77, 11.408], [10.303, 4.247, 6.027], [4.221, 5.457, 6.059], [9.97, 3.266, 9.852], [0.937, 0.094, 9.26], [8.811, 9.573, 12.451], [6.274, 4.947, 9.358], [3.804, 10.355, 7.919], [1.84, 6.802, 16.624], [2.442, 7.147, 5.581], [4.506, 8.368, 6.28], [0.769, 9.697, 7.917], [0.193, 8.203, 5.818], [7.466, 8.63, 12.115], [3.414, 8.864, 11.709], [7.91, 7.113, 7.981], [4.909, 0.551, 8.868], [0.736, 8.455, 12.044], [7.689, 4.542, 8.551], [4.552, 0.798, 10.373], [3.37, 6.848, 8.113], [3.49, 0.731, 12.688], [6.203, 5.053, 13.038], [0.025, 1.636, 13.698], [0.957, 6.496, 22.35], [0.949, 2.494, 20.782], [0.957, 5.019, 20.966], [4.455, 1.242, 22.362], [3.734, 0.899, 15.595], [2.715, 5.031, 17.179], [2.707, 5.346, 22.782], [0.919, 2.692, 18.55], [2.761, 8.99, 18.97], [9.976, 1.492, 17.836], [6.205, 3.906, 21.256], [6.207, 0.094, 22.789], [0.954, 1.239, 22.362], [7.953, 10.273, 20.968], [6.171, 3.35, 19.124], [9.612, 3.607, 19.174], [2.602, 6.387, 18.957], [1.25, 2.326, 14.405], [6.358, 9.698, 17.372], [6.207, 4.888, 16.975], [7.956, 6.495, 22.353], [4.452, 7.743, 20.775], [0.955, 10.274, 20.961], [8.028, 2.504, 18.577], [2.704, 2.536, 22.737], [7.95, 2.496, 20.777], [0.892, 9.389, 17.07], [2.848, 10.08, 16.862], [6.208, 7.785, 22.73], [7.955, 1.244, 22.361], [4.456, 10.27, 20.974], [2.705, 3.904, 21.261], [9.973, 6.542, 18.488], [3.132, 4.863, 15.186], [5.478, 2.345, 14.198], [7.38, 7.391, 13.164], [6.205, 9.157, 21.258], [9.704, 9.16, 21.247], [5.562, 1.851, 16.006], [4.23, 2.347, 18.744], [9.729, 9.094, 19.106], [4.456, 6.49, 22.357], [2.699, 7.788, 22.728], [9.698, 2.54, 22.738], [7.951, 7.745, 20.768], [1.1, 7.627, 18.418], [2.757, 3.724, 19.131], [9.706, 5.35, 22.78], [4.455, 5.019, 20.967], [7.194, 3.024, 16.746], [9.706, 7.791, 22.718], [4.264, 7.57, 18.702], [4.452, 2.492, 20.777], [2.704, 9.156, 21.253], [7.722, 0.533, 18.123], [4.877, 7.323, 14.017], [2.479, 1.295, 18.144], [7.248, 5.791, 18.302], [8.256, 7.381, 18.712], [9.707, 0.096, 22.778], [6.206, 5.344, 22.781], [6.203, 8.553, 19.083], [5.148, 0.787, 17.888], [9.561, 10.126, 17.416], [2.701, 0.094, 22.781], [4.633, 6.011, 17.495], [7.955, 5.023, 20.965], [0.958, 7.745, 20.764], [6.202, 2.536, 22.732], [9.704, 3.908, 21.261], [4.5, 3.402, 17.001], [1.106, 3.925, 17.115], [3.243, 2.831, 13.924], [2.772, 9.011, 15.059], [9.849, 2.56, 12.484], [6.376, 0.01, 15.445], [4.518, 9.726, 14.036], [9.317, 1.091, 14.647], [2.754, 6.877, 14.547], [8.108, 8.635, 17.051], [4.515, 8.823, 17.054], [7.471, 0.931, 13.488]]}, "structure_after_r2SCAN": {"cell_angstrom": [10.5, 10.5, 28.0], "elements": "O Si O O O Si Si Si Si O O Si O O Si O O Si O O O Si O O O O O Si Si Si O O O O O Si O Si O Si O O O Si Si O O O Si Si O O Si O Si O O O O O O Si O O Si O O O O O O Si Hf O O Hf O Hf O Hf O O Hf O Hf O O O O O Hf Hf Hf O O Hf O O O Hf O Hf O Hf O O O O Hf Hf Hf Hf O Hf O O O Hf O O O O O Hf O Hf O O O O Hf O O O O Hf O O O O O Hf O O Gd O O O Gd O Gd O O Gd", "tags": "0001011010000111101011011110001101000101110000011001111010000110010101112222112111222211111122212211222211112211122221122121221111122111212222111111111111", "positions_angstrom": [[9.705, 2.914, 5.293], [5.353, 4.503, 6.704], [2.316, 9.972, 5.818], [8.491, 4.562, 11.614], [0.91, 6.389, 7.634], [6.451, 6.191, 13.897], [3.474, -0.084, 11.278], [0.956, 6.766, 6.034], [2.214, 7.8, 11.372], [6.154, 0.969, 7.9], [7.594, 1.298, 5.731], [10.492, 2.656, 8.444], [0.578, 3.699, 7.348], [5.987, 9.182, 8.982], [7.02, 3.902, 11.923], [1.729, 7.503, 9.879], [2.259, 10.339, 10.234], [9.18, 1.547, 6.07], [0.586, 4.75, 11.736], [6.654, 5.392, 6.325], [2.568, 6.361, 12.092], [10.461, 9.682, 11.871], [1.204, 1.643, 8.821], [0.67, 0.308, 12.744], [7.817, 8.092, 10.551], [7.223, 2.349, 12.069], [6.48, 9.498, 12.545], [7.882, 5.614, 7.33], [3.874, 9.891, 6.354], [2.011, 6.292, 8.819], [6.943, 5.663, 15.362], [6.055, 6.521, 9.618], [5.508, 2.968, 6.187], [6.045, 4.082, 10.652], [10.183, 0.298, 5.72], [0.75, 9.684, 6.283], [4.953, 0.424, 5.652], [6.897, 7.872, 9.186], [9.308, 1.839, 7.668], [2.162, 4.859, 11.39], [10.291, 10.168, 10.311], [3.087, 3.781, 12.055], [0.666, 5.363, 5.211], [6.073, 1.426, 6.334], [3.725, 6.947, 6.517], [9.153, 5.271, 6.486], [5.13, 4.514, 8.325], [2.232, 4.986, 9.743], [9.865, 3.736, 11.405], [10.303, 4.247, 6.027], [4.221, 5.457, 6.059], [9.989, 3.274, 9.842], [0.984, 0.077, 9.266], [8.981, 9.35, 12.48], [6.277, 4.944, 9.356], [3.804, 10.355, 7.919], [2.139, 6.388, 16.672], [2.442, 7.147, 5.581], [4.506, 8.368, 6.28], [0.769, 9.697, 7.917], [0.193, 8.203, 5.818], [7.627, 8.433, 12.111], [3.539, 8.766, 11.626], [7.91, 7.113, 7.981], [4.909, 0.551, 8.868], [0.905, 8.378, 12.112], [7.689, 4.542, 8.551], [4.6, 0.775, 10.385], [3.37, 6.848, 8.113], [3.61, 0.56, 12.72], [6.283, 4.79, 13.075], [0.186, 1.603, 13.645], [1.336, 6.01, 22.356], [1.328, 2.008, 20.788], [1.336, 4.534, 20.972], [4.834, 0.756, 22.369], [4.029, 0.538, 15.679], [3.089, 4.648, 17.218], [3.086, 4.86, 22.789], [1.29, 2.262, 18.554], [3.132, 8.545, 19.021], [10.349, 1.073, 17.825], [6.584, 3.42, 21.262], [6.586, -0.392, 22.795], [1.333, 0.753, 22.368], [8.332, 9.787, 20.974], [6.547, 2.911, 19.16], [9.992, 3.158, 19.189], [2.976, 5.972, 18.956], [1.462, 2.285, 14.275], [6.713, 9.31, 17.375], [6.559, 4.513, 16.896], [8.335, 6.009, 22.359], [4.831, 7.257, 20.781], [1.334, 9.788, 20.967], [8.385, 2.104, 18.561], [3.083, 2.05, 22.743], [8.33, 2.01, 20.783], [1.249, 8.987, 17.188], [3.2, 9.676, 16.954], [6.587, 7.299, 22.736], [8.334, 0.758, 22.367], [4.835, 9.784, 20.98], [3.084, 3.418, 21.267], [10.328, 6.127, 18.511], [3.538, 4.567, 15.23], [5.773, 1.931, 14.202], [7.539, 7.139, 13.101], [6.584, 8.671, 21.264], [10.083, 8.674, 21.253], [5.86, 1.456, 16.027], [4.602, 1.955, 18.762], [10.072, 8.637, 19.155], [4.835, 6.004, 22.364], [3.078, 7.302, 22.734], [10.077, 2.054, 22.745], [8.33, 7.259, 20.774], [1.451, 7.201, 18.462], [3.125, 3.3, 19.161], [10.085, 4.865, 22.786], [4.834, 4.533, 20.973], [7.513, 2.633, 16.75], [10.085, 7.305, 22.724], [4.644, 7.156, 18.716], [4.831, 2.006, 20.784], [3.083, 8.67, 21.259], [8.085, 0.128, 18.157], [5.083, 7.079, 14.036], [2.853, 0.879, 18.212], [7.664, 5.348, 18.202], [8.606, 6.946, 18.706], [10.086, -0.39, 22.784], [6.585, 4.858, 22.787], [6.583, 8.116, 19.084], [5.517, 0.399, 17.907], [9.912, 9.699, 17.508], [3.08, -0.392, 22.788], [5.019, 5.588, 17.549], [8.334, 4.537, 20.971], [1.337, 7.259, 20.77], [6.581, 2.051, 22.738], [10.082, 3.422, 21.268], [4.86, 3.016, 17.028], [1.552, 3.456, 17.099], [3.511, 2.663, 13.859], [3.03, 8.679, 15.156], [9.952, 2.508, 12.454], [6.68, -0.357, 15.494], [4.719, 9.51, 14.027], [9.491, 1.068, 14.592], [2.962, 6.56, 14.559], [8.468, 8.245, 17.081], [4.87, 8.429, 17.1], [7.669, 0.81, 13.387]]}, "run_times": ["melt and quench of 2 cells with the learned potential PET-MAD, 64 runs (154 atoms): 1,945 to 4,539 s each on 4 vCPUs (AMD EPYC, Intel Xeon).", "r²SCAN relaxation in VASP, 128 runs (154 atoms): 628 to 22,147 s each on 16 vCPUs (AMD EPYC, Intel Xeon).", "HSE06 single point in VASP, 4 runs (154 atoms): 990 to 1,889 s each on 16 vCPUs (AMD EPYC)."]}